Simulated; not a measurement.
{"film": "amorphous In–Ga oxide (In:Ga = 1:5)", "defect": "one H in an oxygen vacancy", "series": "Single H atoms in oxygen vacancies in amorphous In–Ga oxide (In:Ga = 1:5), from site to site", "method": "Plane-wave PAW DFT in our DFT code, at the one k-point (¼, ¼, ¼) and at the film's own fixed lattice. r²SCAN found the structures, with the middle of a smooth cutoff at 330 eV in the searches and then at 540 eV. HSE06, DD-PBE0 and HISS are single points at those structures, at 510 eV. DD-PBE0 has 1/ε∞ = 0.298 of exact exchange, by the film's calculated ε∞, and HISS is a double range-separated hybrid. An even number of electrons was relaxed without spin, and then tested for a lower magnetic state in r²SCAN, but in the hybrids only at saddles with a narrow gap. \"HSE06, relaxed\" is no single point, but has each structure converged again in HSE06. At each charge DFT relaxed starting structures about the site, and for a full shell that stayed there a learned potential proposed more. The lowest form at the site was taken, which needn't be the lowest in the cell. Where hops were searched, it then settled, step by step, into any lower minimum that it reaches with its electrons kept, either over less than 0.2 eV or, if that minimum is no hop away, by a way no higher than its lowest hop. Values are for the settled form unless they say otherwise. Only forms with the H on metal were searched, and a hydroxyl beside trapped electrons may lie lower. Further electrons count as the defect's if a metal within 4.2 Å of the H has a good share of them, so their trap may be a new bond beside it. Some starts at −1 moved metals or an O by 1 to 3 Å to make room for one, and how fast such a form arises is unknown. The learned potential followed up only the first round of those starts, and only where that gave a new or lower form. A formation energy has the Fermi level at the conduction edge, counts O from ½O₂ and H from ½H₂ at rest, and has Kumagai and Oba's correction for a charge's images. A level (q/q′) is the Fermi level at which those charges tie. Levels are counted from the same method's conduction edge in the perfect cell, with its atoms at rest, so a negative one is in the gap and a positive one in the band. That edge is at Γ, from a 2×2×2 mesh. Electrons that spread over more than a quarter of the atoms are the band's, and give no value. Atoms' shares and charges, lengths and harmonic wavenumbers are r²SCAN's. A free energy adds the ideal gas and three modes for each atom that comes or goes, and no other change in the film's vibrations or edges. To see whether the glass itself had relaxed, each full shell's form was undone, with any missing O put back in the best of up to 25 holes. A form one hop away wasn't, and may include such a gain. It's the end of one of the lowest few hops, and others may end lower. In, Ga and Zn count as bonded to O within 2.65, 2.35 and 2.5 Å, and to H within 2.45, 2.2 and 2.25. A bond to O is broken or made if it passes that by 0.15 Å on both sides. Coordinates are in Å from the O, the vacant site, the H or the middle of two H.", "film's_making": "The film is modelled by 8 cubic, periodic and stoichiometric cells of 180 atoms, with no surface and no hydrogen of their own. A learned potential cooled each from a melt, at 10 K/ps from 1,900 to 700 K, at no pressure. r²SCAN relaxed the cells to zero pressure, though a cube keeps a shear stress of about 1 GPa, and aged them: it put a vacancy (neutral, and +2) or a proton at each O, or a hydride beside each metal atom, relaxed, undid that and relaxed again, and kept any form that was over 0.04 eV lower with no O–O or metal–metal bond. A wider search can still find lower ones. A sputtered or ALD film isn't made so, and its structure may differ.", "known_errors": "At 34 sites r²SCAN's search was repeated with twice the effort and another seed. Of their 60 forms, 49 kept their energy within 0.05 eV. Seven came out lower, by up to 0.4 eV (about 30% of r²SCAN's gap), and four higher, by up to 0.75. Forms in five compositions were relaxed again in cells eight times as large, in r²SCAN at the lower cutoff and with no new search. Some bare vacancies then gave their electrons to the band, and fell by 0.4 to 1.5 eV (30% of r²SCAN's gap or more), so the small cell can hold forms that a film wouldn't. They were all three neutral ones whose filled level lay within 0.3 eV of the conduction edge, three of 13 from there to 0.7, and seven of nine at +1 within 0.6, but none of 13 deeper forms. With electrons kept at the defect, 39 levels moved by 0.05 eV (root mean square; 4% of that gap), and 81 formation energies by 0.06, but 20 others, in which more than five atoms move over 0.5 Å, by 0.18 (15%). At the same structures, 16 r²SCAN levels differed in VASP by 0.04 eV, and 40 formation energies by 0.07 (root mean squares; 3 and 5% of the gap). From each method's conduction edge, 29 levels lay on average 0.57 eV higher in r²SCAN than in the RPA with G₀W₀'s edge, and 0.40 higher in HSE06 (19 and 14% of G₀W₀'s gap). DD-PBE0's and HISS's differed from the RPA's by 2 and 5% of it (root mean squares), though their gaps are 17% wider. Those tests were made before starts that rearrange the film were added at −1. With about twice the starts, that form's energy then stayed within 0.05 eV at 11 of 16 sites, fell at two, by up to 0.7 eV (about half of r²SCAN's gap), and rose at three, by up to 0.5. In cells eight times as large, 20 forms with two electrons trapped beside one H were relaxed again too. Five of the nine whose filled level lay over r²SCAN's conduction edge or within 0.3 eV of it gave them to the band, but none of 11 deeper ones. With their electrons kept, their levels moved by 0.05 eV (root mean square; 3% of r²SCAN's gap). ", "lab_check": "We found no measured thermodynamic level or formation energy of this defect in an amorphous film, so those and their trends with composition are unchecked. In crystalline ZnO, r²SCAN makes H on an O site a shallow donor, as is observed. Five of hydrogen's harmonic wavenumbers in crystalline ZnO and In₂O₃ were 5.3% from measured ones in r²SCAN (root mean square, with the stretches' anharmonicity taken out), which just misses our bar of 5%. This defect's two were 8% low and 5% high. HSE06's gap of amorphous InGaZnO₄ is 21% under measured ones, and DD-PBE0's and HISS's are 8 to 9% over.", "cell": {"atoms": "In12 Ga60 O108", "side_Å": 12.98, "film's_density_g/cm³": 5.5}, "site": "cell 2, site 98 (Ga3), an O that was chosen at random, apart from its cell's others", "that_O_in_the_perfect_film": {"its_metals_(and_how_many_O_each_has)": "Ga at 1.87 Å (4 O), Ga at 1.91 Å (5 O), Ga at 1.92 Å (5 O)", "Bader_charge_e": -1.3, "electron's_potential_energy_over_the_mean_at_O_eV": -0.03, "atoms_within_3.5_Å_xyz": "O 0.00 0.00 0.00; Ga -1.04 -0.68 1.39; Ga 0.87 1.69 0.13; Ga -0.46 -0.93 -1.62; O -2.53 0.37 0.65; O 0.15 -2.57 -0.74; O 2.57 0.75 0.36; O -1.26 0.65 -2.30; O -0.72 2.92 -0.13; O -0.34 -0.19 3.01; O 0.89 2.30 1.94; Ga -2.16 2.17 0.83; O 1.46 1.25 -2.55; O -1.19 -2.50 1.71; O 0.88 -1.36 -2.87; Ga 1.98 -2.69 -1.05"}, "cell's_gap_eV": {"r²SCAN": 2.07, "HSE06": 3.18, "DD-PBE0": 4.38, "HISS": 4.22, "HSE06, relaxed": 3.21}, "calculated_static_permittivity_in_the_correction": 11.8, "charges": [{"charge": "+1", "starting_structures": "28", "hydrogen_is": "H on metal", "hydrogen": [{"nearest_O_Å": 2.226, "its_metals": "Ga at 1.53 Å (3 O)", "Bader_charge_e": -0.36}], "from_the_chosen_site_Å": 1.58, "film's_change": {"furthest_move": "Ga by 1.43 Å", "move_over_0.5_Å": "6 Ga and 6 O", "bonds_broken": "1 In–O and 6 Ga–O", "bonds_made": "1 In–O and 5 Ga–O"}, "atoms_within_3.5_Å_xyz": "H 0.00 0.00 0.00; Ga 1.31 0.13 0.77; O -1.04 -0.90 -1.75; Ga -1.50 0.78 1.63; O -1.30 2.05 0.26; O 0.41 0.98 2.34; O -2.11 -1.02 1.20; O 1.72 -0.24 -2.03; O 2.13 -1.41 1.14; Ga -0.44 -2.55 -1.30; Ga 0.14 0.03 -2.92; O 2.70 1.30 0.23; O -0.70 1.66 -2.97", "H's_wavenumbers_cm⁻¹": [2084, 836, 554], "formation_energy_eV": {"r²SCAN": 3.3, "HSE06": 3.43, "DD-PBE0": 4.0, "HISS": 4.19, "HSE06, relaxed": 3.42}, "of_which_the_images'_correction_in_r²SCAN_eV": 0.15, "to_add_for_a_free_energy_eV": {"note": "Those two gases can't be in equilibrium together. In H₂, water sets a far lower potential for O, which wasn't calculated."}}, {"charge": "0", "starting_structures": "11, of which 7 gave electrons to the conduction band", "hydrogen_is": "H on metal", "hydrogen": [{"nearest_O_Å": 2.601, "its_metals": "Ga at 1.58 Å (4 O)", "Bader_charge_e": -0.42}], "trapped_electrons": {"of_the_highest_filled_level": "Ga with 3 O has 46% (and gains 0.58 e)"}, "from_the_chosen_site_Å": 0.94, "film's_change": {"furthest_move": "O by 2.68 Å", "move_over_0.5_Å": "4 O and 2 Ga", "bonds_broken": "1 In–O and 3 Ga–O", "bonds_made": "1 In–O and 6 Ga–O"}, "trapped_electrons'_Kohn–Sham_level_eV": {"r²SCAN": -0.48, "HSE06": -1.05, "DD-PBE0": -2.1, "HISS": -1.7, "HSE06, relaxed": -1.08}, "formation_energy_eV": {"r²SCAN": 4.58, "HSE06": 4.52, "DD-PBE0": 4.57, "HISS": 4.87, "HSE06, relaxed": 4.51}}, {"charge": "−1", "starting_structures": "106, of which 37 gave electrons to the conduction band and 6 trapped their charge elsewhere in the film", "hydrogen_is": "H on metal", "hydrogen": [{"nearest_O_Å": 2.535, "its_metals": "Ga at 1.53 Å (4 O)", "Bader_charge_e": -0.41}], "trapped_electrons": {"of_the_highest_filled_level": "Ga with 3 O has 21% (and gains 0.73 e), Ga with 3 O has 15% (and gains 0.46 e)", "closest_of_those_metals": "Ga–Ga at 2.40 Å, against 3.08 in the perfect film"}, "from_the_chosen_site_Å": 0.77, "film's_change": {"furthest_move": "O by 2.05 Å", "move_over_0.5_Å": "5 O and 2 Ga", "bonds_broken": "1 In–O and 4 Ga–O", "bonds_made": "4 Ga–O"}, "atoms_within_3.5_Å_xyz": "H 0.00 0.00 0.00; Ga 0.84 1.25 0.26; Ga -0.20 -1.93 1.08; Ga -0.78 -1.67 -1.23; O -2.51 -0.18 0.26; O -0.78 2.43 0.04; O -1.19 -0.16 -2.28; O 2.55 0.10 0.51; Ga -2.17 1.44 0.91; O -0.17 -0.88 2.67; O 1.05 1.83 2.04; O 1.50 0.46 -2.52; O 1.51 -2.64 0.81; O 2.15 2.37 -0.51; O 0.91 -2.37 -2.10; Ga -0.06 0.75 -3.42", "H's_wavenumbers_cm⁻¹": [2052, 767, 572], "trapped_electrons'_Kohn–Sham_level_eV": {"r²SCAN": -0.8, "HSE06": -1.5, "DD-PBE0": -2.56, "HISS": -2.17, "HSE06, relaxed": -1.55}, "formation_energy_eV": {"r²SCAN": 4.63, "HSE06": 4.18, "DD-PBE0": 3.71, "HISS": 3.95, "HSE06, relaxed": 4.14}, "of_which_the_images'_correction_in_r²SCAN_eV": 0.11, "to_add_for_a_free_energy_eV": {"note": "Those two gases can't be in equilibrium together. In H₂, water sets a far lower potential for O, which wasn't calculated."}}], "level_(+1/−1)_from_the_conduction_edge_eV": {"r²SCAN": 0.67, "HSE06": 0.38, "DD-PBE0": -0.14, "HISS": -0.12, "HSE06, relaxed": 0.36}, "stable_charge_at_the_conduction_edge,_before_any_hop": {"r²SCAN": "+1", "HSE06": "+1", "DD-PBE0": "−1", "HISS": "−1", "HSE06, relaxed": "+1"}, "those_methods_agree_on_it": false, "formation_energy_of_this_site's_vacancy_with_no_H,_before_any_settling_elsewhere,_by_charge_eV": {"+2": {"r²SCAN": 3.0, "HSE06": 3.3, "DD-PBE0": 4.38, "HISS": 4.48, "HSE06, relaxed": 3.33}, "0": {"r²SCAN": 3.93, "HSE06": 3.81, "DD-PBE0": 3.95, "HISS": 4.3, "HSE06, relaxed": 3.81}}, "energy_of_filling_it_from_H₂,_for_each_H,_with_electrons_at_the_conduction_edge_eV": {"from charge 0 to +1": {"r²SCAN": -0.64, "HSE06": -0.38, "DD-PBE0": 0.05, "HISS": -0.11, "HSE06, relaxed": -0.39}, "from charge +2 to +1": {"r²SCAN": 0.3, "HSE06": 0.13, "DD-PBE0": -0.38, "HISS": -0.29, "HSE06, relaxed": 0.09}}, "notes": ["At charge +1, the film doesn't go back once the defect is undone, but in r²SCAN stays 0.28 eV over where it began.", "At charge 0, in r²SCAN, the highest filled level lies over the conduction edge or within 0.6 eV of it, so in a larger cell the band may take its electrons."], "note_on_the_runs": "A run of rough relaxations has up to four, with the time of all and the steps of the longest.", "run_times": ["rough r²SCAN relaxations of a search, in our DFT code, 74 runs (180 atoms): 108 to 3,774 s each on 4 vCPUs (AMD EPYC, AMD EPYC 9755, Intel Xeon).", "relaxations with a learned potential, and not DFT, 2 runs (180 atoms): 7 to 10 s each on one shared H100.", "r²SCAN relaxation and single point, in our DFT code, 6 runs (180 atoms): 182 to 571 s each on 8 vCPUs (AMD EPYC, AMD EPYC 9755, Intel Xeon).", "single points in HSE06, DD-PBE0, HISS, with the search for lower states, in our DFT code, 2 runs (180 atoms): 1,337 to 1,587 s each on 16 vCPUs (Intel Xeon).", "HSE06 relaxation and single point, in our DFT code, 2 runs (180 atoms): 619 to 1,522 s each on 16 vCPUs (Intel Xeon).", "r²SCAN force constants by finite differences, in our DFT code, 3 runs (180 atoms): 330 to 570 s each on 8 vCPUs (AMD EPYC 9755, Intel Xeon).", "single points in HSE06, DD-PBE0, HISS, with the search for lower states, in our DFT code, 3 runs (180 atoms): 42 to 93 s each on one H100.", "HSE06 relaxation and single point, in our DFT code, 3 runs (180 atoms): 22 to 50 s each on one H100.", "the molecule O₂ in each method, in our DFT code (2 atoms): 52 s on one H200.", "the molecule H₂ in each method, in our DFT code (2 atoms): 52 s on one H200.", "single points in r²SCAN, HSE06, DD-PBE0, HISS, with the search for lower states, in our DFT code (180 atoms): 142 s on one H100.", "single points in HSE06, with the search for lower states, in our DFT code (180 atoms): 39 s on one H100."]}